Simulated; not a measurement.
{"formula": "VW5Cr4", "space_group": "P4/mmm", "property": "electric field gradients and quadrupole couplings", "method": {"name": "r²SCAN", "program": "dft", "known_error": "In our tests on 74 crystals, 83 quadrupole couplings of various elements lay typically 10% from the measured ones, and within 25% four times in five, though small ones can be far off."}, "notes": ["The gradients are for atoms at rest. Vzz is the tensor's principal value of largest size. A coupling is the size of eQVzz/h, for the isotope's tabulated quadrupole moment Q (Stone, IAEA, INDC(NDS)-0833, 2021). A site's number counts its element's sites in the structure's order.", "Spin–orbit coupling is left out, which can move the gradients at and beside W. In our tests it moved some heavy elements' by next to nothing, and Bi's in Bi₂Se₃ by over half.", "We haven't compared a gradient at W2 and W3 with measurement, so the known error doesn't cover it.", "The remaining notes are on the crystal's structure and ground state.", "r²SCAN puts the magnetic metals Cr, Fe and Co too low in energy beside many of their compounds, so one that has been made can seem unstable, most of all where that element is among its competing phases."], "caution": "Some of these results are doubtful; see the notes after them.", "values": {"sites": {"V": {"Vzz_1e21_V_per_m2": 1.31, "asymmetry": 0.0, "Vzz_axis": "along c", "isotope": "51V", "quadrupole_coupling_size_MHz": 1.65, "highest_NQR_line_MHz": 0.354}, "W1": {"Vzz_1e21_V_per_m2": null}, "W2": {"Vzz_1e21_V_per_m2": 2.16, "asymmetry": 0.0}, "W3": {"Vzz_1e21_V_per_m2": -0.77, "asymmetry": 0.0}, "Cr1": {"Vzz_1e21_V_per_m2": -0.48, "asymmetry": 0.0, "isotope": "53Cr", "quadrupole_coupling_size_MHz": 1.73, "highest_NQR_line_MHz": 0.863}, "Cr2": {"Vzz_1e21_V_per_m2": -0.21, "asymmetry": 0.0, "isotope": "53Cr", "quadrupole_coupling_size_MHz": 0.755, "highest_NQR_line_MHz": 0.378}}}, "structure": {"cell": {"a": 3.019, "c": 15.146}, "sites": [["V", "1a", 0, 0, 0], ["W", "1d", 0.5, 0.5, 0.5], ["W", "2h", 0.5, 0.5, 0.1031], ["W", "2h", 0.5, 0.5, 0.3016], ["Cr", "2g", 0, 0, 0.2018], ["Cr", "2g", 0, 0, 0.4006]], "relaxed_in": "r²SCAN", "starting_structure": "a calculated one from the Alexandria database"}, "ground_state": {"method": "r²SCAN", "program": "dft", "energy_above_hull_meV_per_atom": 136, "magnetic_order": "none"}, "notes_on_the_results": {"notes": ["In 10²¹ V/m², Vzz comes out as −0.26 (asymmetry 0.00) at W1. That isn't given as a value, since it changes much with the k-points.", "By Löwdin's projections, V's d orbitals hold 3.97 electrons, and dxy + dx²−y² − (dxz + dyz)/2 − dz² is +0.03, with z along the axis of Vzz. These counts move charge from anions to cations, so they compare only between sites with like neighbours, and to about 0.03 electron. A positive imbalance makes Vzz more positive, but uneven p orbitals, which aren't counted, often outweigh it.", "At W2, W3, Cr1 and Cr2, a coarser mesh of k-points may change the gradient by up to a quarter, or by 0.04 × 10²¹ V/m² where it is small."]}, "run_times": {"this_property": ["r²SCAN single point with electric field gradients (10 atoms, 2,888 k-points): 18 s on 16 vCPUs (AMD EPYC).", "r²SCAN single point with electric field gradients (10 atoms, 1,350 k-points): 33 s on 4 vCPUs (AMD EPYC).", "r²SCAN single point (10 atoms, 676 k-points): 29 s on 4 vCPUs (AMD EPYC).", "Together these used 8.9 vCPU-minutes."]}}